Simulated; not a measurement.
{"material": "amorphous Ge₃₇Sb₂₂Te₄₁", "family": "selector and phase-change alloys", "design": {"base": "Te", "second": "Ge", "second_percent": 37, "third": "Sb", "third_percent": 22, "fourth": null, "fourth_percent": 0}, "nominal_atomic_percent": {"Ge": 37.0, "Sb": 22.0, "Te": 41.0}, "method": "One cell of this glass, which learned potentials quenched from the melt and DFT then relaxed. One cell's values scatter about the glass's. The melts were cooled under a load, which was chosen to bring six trial glasses near their measured densities. So fast a quench leaves more disorder than a real glass has, and the composition may really crystallise or unmix. VASP then calculated the cells in r²SCAN+rVV10 at one k-point, without spin. A cell counts as relaxed if no force is over 0.15 eV/Å. A learned potential proposes how the ions follow a strain or a field, and directions in which it slides are pinned. That can leave one cell's modulus a fifth too high. The moduli are Voigt's averages, an upper bound. Neighbours are counted within 0.4 Å of the sum of their covalent radii but not across four-membered rings, and their means are over the atoms. The mean bond length averages each kind of bond's median. The formation energy is from the elements' crystals and molecules, whose runs had their own cutoff and k-meshes, with no correction. The electrons' responses are plain r²SCAN's. The spectrum is of independent electrons on a finer mesh, with the empty bands raised by HSE06's shift. Tauc's line is fitted where α is 100,000 to 400,000 per cm. The index is at 1550 nm, from that spectrum alone. The index leaves out the defects' absorption, below the Tauc gap or under 0.25 eV in r²SCAN. A nearly gapless cell's index can be a fifth from the others'.", "check_against_measurements": {"summary": "Against measurements on chalcogenide films and glasses, this method's mean error, and its root-mean-square error in a change, were: density 3% low and 4% (32 cases, and 1 with no value); Young's modulus 14% low and 20% (32 cases); index 7% high and 11% (18 cases); dielectric constant κ 4% high and 24% (8 cases, and 2 with no value); Tauc gap 22% low and 29% (27 cases). Over amorphous materials of all sorts, they were 1% high and 2% for 50 bond lengths, and 1% high and 13% for 53 coordination numbers. Between like materials the Tauc gap did no better than predicting no change. There were too few cases to judge dielectric constant κ. No formation energy or thermal conductivity was compared.", "properties": {"density": {"bar": "met", "least_change_taken_as_resolved": "10%"}, "Young's modulus": {"bar": "missed, with an error in a change of 20%, against a bar of 13% and 44% for predicting no change", "least_change_taken_as_resolved": "22%"}, "refractive index": {"bar": "missed, with an error in a change of 11%, against a bar of 3.5% and 22% for predicting no change", "least_change_taken_as_resolved": "13%"}, "mean bond length": {"bar": "missed, with an error in a change of 2.7% among films, against a bar of 2% and 22% for predicting no change", "least_change_taken_as_resolved": "4%"}, "mean coordination number": {"bar": "missed, with an error in a change of 13% (15% among films), against a bar of 10% and 69% for predicting no change", "least_change_taken_as_resolved": "17%"}}, "failed": {"Tauc gap, between like materials": "an error in a change of 29%, against a bar of 9% and 24% for predicting no change"}}, "atoms_in_the_cell": {"Ge": 37, "Sb": 22, "Te": 41}, "density_g_per_cm3": 5.646, "youngs_modulus_gpa": 30.086, "mean_coordination": 3.08, "mean_bond_length_angstrom": 2.726, "formation_energy_ev_per_atom": 0.068, "bulk_modulus_gpa": 23.146, "shear_modulus_gpa": 11.722, "failures": [], "structure_from_the_learned_potential": {"cubic_cell_side_angstrom": 14.554, "positions_angstrom": {"Ge": [[11.196, 14.275, 6.566], [12.296, 4.44, 13.181], [13.391, 11.865, 13.44], [6.946, 3.212, 7.906], [1.682, 9.528, 12.107], [9.287, 2.9, 13.828], [10.512, 4.844, 0.298], [3.585, 13.818, 3.238], [4.303, 4.428, 4.156], [7.507, 4.198, 10.191], [14.257, 12.341, 8.697], [6.086, 0.482, 10.238], [5.868, 14.426, 2.559], [12.51, 2.228, 9.804], [12.616, 8.72, 7.224], [0.187, 6.708, 9.725], [14.392, 2.848, 8.344], [5.998, 0.758, 0.275], [7.718, 3.406, 2.582], [4.327, 2.039, 11.216], [11.214, 3.867, 11.016], [10.464, 10.847, 8.839], [10.183, 3.925, 2.693], [11.033, 0.491, 8.902], [0.128, 4.148, 6.101], [12.237, 2.517, 2.989], [5.898, 6.9, 0.881], [2.674, 12.151, 9.161], [12.591, 6.468, 3.455], [5.498, 4.303, 11.616], [11.87, 7.954, 11.664], [12.681, 1.226, 0.89], [10.876, 6.157, 10.191], [9.714, 12.678, 12.381], [7.1, 2.915, 0.279], [9.096, 2.726, 11.385], [5.761, 4.818, 14.023]], "Sb": [[1.05, 10.4, 2.954], [4.273, 12.369, 12.895], [1.759, 1.292, 3.126], [4.484, 8.522, 5.346], [0.284, 14.141, 4.926], [3.215, 7.149, 1.035], [7.312, 9.198, 0.956], [1.533, 0.846, 10.931], [7.437, 11.445, 4.921], [8.835, 0.173, 10.398], [10.036, 10.31, 4.489], [13.325, 0.708, 11.869], [13.404, 12.354, 3.193], [5.403, 9.028, 9.935], [5.548, 10.156, 3.118], [3.442, 4.473, 8.564], [12.854, 1.569, 5.469], [2.312, 10.49, 5.654], [7.944, 12.727, 2.355], [10.028, 9.005, 13.389], [8.629, 0.036, 5.818], [9.213, 8.052, 2.845]], "Te": [[8.747, 10.324, 11.16], [12.107, 12.974, 10.302], [13.743, 6.554, 12.849], [13.923, 8.151, 4.912], [8.916, 6.115, 13.223], [3.958, 12.775, 5.614], [10.988, 11.48, 0.175], [5.483, 1.041, 7.743], [1.699, 6.238, 7.225], [9.83, 0.049, 3.191], [7.123, 13.297, 13.553], [4.033, 6.297, 10.698], [11.702, 7.932, 1.456], [1.114, 3.778, 10.518], [3.696, 1.079, 13.672], [2.407, 2.678, 5.537], [4.371, 9.495, 13.07], [13.564, 9.352, 10.22], [1.516, 12.268, 11.665], [0.916, 0.321, 8.195], [3.311, 4.386, 0.386], [6.718, 5.8, 3.143], [6.314, 1.863, 4.191], [8.402, 12.427, 8.259], [5.652, 5.207, 6.619], [8.436, 6.484, 9.31], [9.304, 2.703, 6.807], [10.604, 5.441, 4.783], [14.046, 4.44, 2.631], [9.928, 8.711, 6.831], [2.748, 9.438, 9.093], [6.385, 9.572, 7.324], [12.562, 6.065, 8.144], [14.387, 13.751, 0.839], [12.526, 11.948, 6.573], [10.473, 0.541, 14.207], [5.314, 12.421, 10.229], [2.862, 12.059, 1.462], [0.157, 9.774, 14.441], [14.202, 2.781, 13.904], [2.611, 6.615, 3.732]]}}, "structure_relaxed_by_dft": {"cubic_cell_side_angstrom": 14.607, "positions_angstrom": {"Ge": [[11.218, 14.603, 6.572], [12.332, 4.458, 13.358], [13.946, 11.405, 12.625], [6.982, 3.272, 8.034], [2.636, 8.509, 12.533], [9.249, 2.73, 13.926], [10.425, 4.678, 0.31], [3.405, 13.834, 3.128], [4.263, 4.434, 4.179], [7.529, 4.194, 10.339], [14.245, 12.398, 8.385], [6.143, 0.597, 10.352], [5.711, 14.536, 2.568], [12.561, 2.229, 9.956], [12.543, 8.819, 7.379], [0.41, 6.571, 9.75], [14.365, 2.902, 8.411], [5.84, 0.848, 0.286], [7.63, 3.491, 2.623], [4.185, 2.032, 11.237], [11.274, 3.9, 11.175], [10.43, 10.965, 8.701], [10.106, 3.95, 2.725], [11.0, 0.615, 8.952], [0.083, 4.179, 6.076], [12.193, 2.615, 2.94], [5.926, 6.986, 0.92], [3.369, 11.964, 8.917], [12.574, 6.574, 3.437], [5.503, 4.239, 11.709], [11.932, 7.909, 11.942], [12.698, 1.105, 1.014], [10.955, 6.196, 10.365], [10.156, 12.5, 12.175], [7.053, 2.956, 0.303], [9.152, 2.727, 11.468], [5.772, 4.891, 14.073]], "Sb": [[0.858, 10.4, 3.194], [4.419, 12.497, 12.964], [1.59, 1.253, 2.885], [4.332, 8.516, 5.37], [0.197, 14.398, 4.889], [3.207, 7.205, 1.019], [7.324, 9.324, 1.057], [1.386, 0.518, 11.033], [7.2, 11.508, 4.874], [8.877, 0.163, 10.518], [9.841, 10.347, 4.475], [13.23, 0.598, 11.989], [13.397, 12.541, 3.211], [5.634, 8.628, 9.949], [5.384, 10.128, 3.108], [3.399, 4.286, 8.293], [12.842, 1.823, 5.411], [2.168, 10.546, 5.784], [7.828, 12.836, 2.368], [10.076, 9.004, 13.561], [8.641, 0.204, 5.985], [9.283, 8.085, 2.805]], "Te": [[8.969, 10.259, 11.105], [12.185, 13.033, 10.137], [13.828, 6.564, 13.15], [13.867, 8.201, 5.085], [8.836, 6.177, 13.508], [3.684, 12.923, 5.575], [11.713, 11.356, 14.256], [5.506, 1.116, 7.836], [1.727, 6.327, 7.256], [9.742, 0.044, 3.316], [7.093, 13.525, 13.619], [4.05, 6.086, 10.541], [11.836, 8.383, 1.578], [1.116, 3.954, 10.462], [3.533, 1.118, 13.713], [2.348, 2.727, 5.542], [5.047, 9.676, 13.132], [13.352, 9.617, 10.603], [1.737, 12.34, 11.104], [0.877, 0.353, 8.243], [3.282, 4.466, 0.38], [6.706, 5.922, 3.227], [6.187, 1.917, 4.211], [8.366, 12.578, 8.139], [5.694, 5.218, 6.656], [8.533, 6.443, 9.386], [9.362, 2.92, 6.975], [10.552, 5.541, 4.774], [14.073, 4.52, 2.682], [9.835, 8.772, 6.859], [2.897, 9.394, 9.712], [6.155, 9.676, 7.376], [12.639, 6.169, 8.312], [0.121, 13.803, 0.922], [12.345, 12.207, 6.393], [10.424, 0.441, 14.44], [5.671, 12.531, 10.379], [2.627, 11.954, 1.407], [0.872, 9.804, 14.122], [14.14, 2.67, 13.994], [2.473, 6.683, 3.678]]}}, "run_times": ["melt and quench on a learned NEP in LAMMPS, and an anneal on PET-MAD-S 1.6, 6 runs (100 atoms): 711 to 1,038 s each on 4 vCPUs (AMD EPYC, Intel Xeon).", "r²SCAN+rVV10 relaxation in VASP, 6 runs (100 atoms): 611 to 2,113 s each on 16 vCPUs (AMD EPYC).", "r²SCAN response to a field in VASP, 2 runs (100 atoms): 2,716 to 3,022 s each on 16 vCPUs (AMD EPYC, Intel Xeon).", "r²SCAN+rVV10 force constants in VASP (100 atoms): 469 s on 16 vCPUs (AMD EPYC).", "r²SCAN+rVV10 elastic constants in VASP, 6 runs (100 atoms): 765 to 2,398 s each on 16 vCPUs (AMD EPYC, Intel Xeon).", "HSE06 levels in VASP, 4 runs (100 atoms): 157 to 209 s each on 16 vCPUs (AMD EPYC, Intel Xeon).", "r²SCAN optical spectrum in VASP, 4 runs (100 atoms): 608 to 692 s each on 16 vCPUs (AMD EPYC).", "r²SCAN response to a field in VASP, with no result, 2 runs: 73 to 99 s each on 16 vCPUs (AMD EPYC, Intel Xeon)."]}